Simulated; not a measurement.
{"formula": "KAgYCl6", "space_group": "C2", "property": "refractive index and optical absorption", "method": {"name": "r²SCAN+rVV10 by independent particles, moved to HSE06's gap, without excitons, local fields, phonons or spin–orbit coupling", "program": "dft", "known_error": "We have no test on magnets, and in our tests on 54 other crystals with direct gaps over 1.2 eV, it missed the refractive index measured below the gap by 3% on average."}, "notes": ["The onsets share the error of HSE06's gap. We have no test on such magnets, and in our tests on 44 magnetic insulators of 3d metals HSE06 missed the measured gap by 0.7 eV on average.", "The remaining notes are on the crystal's structure and ground state.", "Without a U, the gap in r²SCAN+rVV10 of a compound with moments on an open d shell can be several times too narrow.", "r²SCAN+rVV10 can choose the wrong magnetic order, or give one to a crystal that really has none."], "caution": "Some of these results are doubtful; see the notes after them.", "values": {"refractive_index_at_long_wavelengths": 1.82, "electronic_permittivity": 3.33, "refractive_index_at_589_nm": 1.9, "refractive_index_at_589_nm_by_polarisation": {"at 38° from a": 1.62, "at 42° from c": 1.95, "along b": 2.11}, "birefringence_at_long_wavelengths": 0.234, "birefringence_at_589_nm": 0.494, "abbe_number": null, "onset_of_direct_absorption_at_1_per_μm_eV": 1.73, "onset_above_band_gap_eV": 0.11, "onset_of_direct_absorption_at_10_per_μm_eV": 2.53, "direct_absorption_at_589_nm_per_μm": 0.83, "efficiency_of_an_ideal_solar_cell_0.5_μm_thick_by_direct_absorption_percent": 16.3}, "structure": {"cell": {"a": 7.057, "b": 11.213, "c": 6.675, "beta": 94.27}, "sites": [["K", "2a", 0, 0, 0], ["Ag", "2b", 0, 0.3204, 0.5], ["Y", "2b", 0, 0.6658, 0.5], ["Cl", "4c", 0.1253, 0.48, 0.7282], ["Cl", "4c", 0.1796, 0.803, 0.7558], ["Cl", "4c", 0.1846, 0.1671, 0.7002]], "relaxed_in": "r²SCAN+rVV10", "starting_structure": "a calculated one from the Alexandria database"}, "ground_state": {"method": "r²SCAN+rVV10", "program": "dft", "energy_above_hull_meV_per_atom": 51, "magnetic_order": "antiferromagnetic", "kind_of_order_is_decided_in_this_method": false}, "notes_on_the_results": {"notes": ["Every transition is moved up by 0.98 eV, which makes the least direct gap 1.73 eV, as in HSE06. The band gap in HSE06 is 1.62 eV, and without phonons nothing is absorbed between the two.", "The transition across r²SCAN+rVV10's least direct gap is weak: its Kane energy 2|p|²/m is 0.01 eV, as a mean over polarisations. No transition at that point up to 3.0 eV higher has a mean Kane energy of 1 eV.", "Some polarisation reaches 1 per μm at 1.73 eV, and at 1.92 eV all of them do, a spread of 0.19 eV. The first polarisation lies at 26° from c and the last at 19° from c, 7° apart. In between, the strongest absorption falls back to 0.05 per μm, at 1.82 eV.", "Up to 9 eV, the mean ε₂, smoothed by 0.1 eV, has 6 peaks, of which the lowest in energy and the most prominent are 0.47 at 1.9 eV, 1.8 at 2.9 eV, 2.0 at 4.4 eV and 3.0 at 7.3 eV.", "Light of 589 nm lies above the direct gap, so the index there is the real part of a complex one, which we haven't tested and which can change fast with the wavelength. The mean index rises by 0.1165 from 656 to 486 nm, for an Abbe number of 7.7, which doesn't count, since the crystal absorbs at or near those wavelengths.", "Sunlight (AM1.5G) offers 24.8 mA/cm² above the band gap of 1.62 eV, of which a film 500 nm thick on a mirror, with no reflection at its front, absorbs 13.6 by direct transitions. With only the radiative loss of a perfect absorber with that gap, a film's efficiency would be 16.3%. That is as uncertain as the absorption near the edge.", "The shift exceeds the gap that it corrects, so the strength of the absorption near the edge is uncertain. Where that absorption is strong, the index is uncertain too, even at long wavelengths. In a magnet one shift for all transitions is crude, and those within an ion's own shell, which colour many such crystals, are missing.", "The remaining notes are on the crystal's structure and ground state.", "The magnetic order is undecided, since the lowest states are too close to rank with confidence.", "The gap depends on the order: in r²SCAN+rVV10 and on the same k-points, another state, with a net moment of 1.0 μB per formula unit, has a gap that is 0.08 eV narrower."]}, "run_times": {"this_property": ["HSE06 single point with band energies (18 atoms, 18 k-points, bands at 6 k-points, spin-polarised): 1.8 min on 16 vCPUs (Intel Xeon).", "r²SCAN+rVV10 single point with independent-particle optics (18 atoms, 96 k-points, 48-point k-mesh for the optics, 184 bands, k·p interpolation between the k-points, spin-polarised): 2.3 min on 16 vCPUs (Intel Xeon).", "r²SCAN+rVV10 single point with independent-particle optics (18 atoms, 96 k-points, 1 k-point for the optics, 39 empty bands, spin-polarised): 2.7 min on 16 vCPUs (Intel Xeon).", "Together these used 1.8 vCPU-hours."]}}